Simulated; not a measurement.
{"formula": "CaZnSn", "space_group": "P6_3/mmc", "property": "relaxed structure and formation energy", "method": {"name": "r²SCAN", "program": "dft", "known_error": "On alloys and other crystals with few anions or none in our tests, it missed measured formation enthalpies by 0.05 eV per atom and volumes by 1.5% on average. Its competing phases and elements may have used one too. Put on one zero, their energies agreed within 0.13 meV per atom in nine of ten, but about one magnetic run in fifty ended in another state."}, "notes": ["A learned potential took the relaxation's first steps, and DFT finished it. No distortion of lower symmetry was looked for, except any that an order of spins or orbitals brings, so the crystal may be unstable against one.", "The values with spin–orbit coupling rest on a further run, with no atom moved. All the others leave it out.", "The hull is built from a list of measured and predicted phases of these elements, in the same method. Most of those were relaxed by a learned potential and then loosely by DFT, which in a few left the potential's cell as it was.", "The states at the Fermi level are averaged over about 0.1 eV.", "The formation energy is relative to fcc Ca, hcp Zn and grey Sn.", "A real form can lie above another if it is made at high pressure or temperature. DFT can also misrank two forms, as r²SCAN puts rutile above anatase, and hcp Co above bcc.", "r²SCAN puts grey tin, the reference for Sn, about 0.1 eV per atom too far below white tin, the metal (against the real difference in Mehl et al., arXiv:2010.07168). So a metal's formation energy can be about 0.1 eV too high for each Sn atom, as our fit to measured intermetallics also finds, with a wide scatter. That changes its energy above the hull only where elemental Sn is a competing phase."], "structure": {"cell": {"a": 4.538, "c": 8.436}, "sites": [["Ca", "2a", 0, 0, 0], ["Zn", "2c", "1/3", "2/3", 0.25], ["Sn", "2d", "1/3", "2/3", 0.75]], "relaxed_in": "r²SCAN", "before_relaxation": {"source": "a calculated one from the Materials Project", "space_group": "P6_3/mmc", "cell": {"a": 4.623, "c": 8.184}, "sites": [["Ca", "2a", 0, 0, 0], ["Zn", "2c", "1/3", "2/3", 0.25], ["Sn", "2d", "1/3", "2/3", 0.75]]}}, "values": {"formation_energy_eV_per_atom": -0.567, "energy_above_hull_meV_per_atom": 24, "cohesive_energy_eV_per_atom": 2.84, "band_gap_eV": 0.0, "states_at_fermi_level_per_eV_per_atom": 0.09, "unenhanced_sommerfeld_coefficient_mJ_per_K2_per_mol_of_atoms": 0.22, "density_g_per_cm3": 4.95, "volume_Å3_per_atom": 25.08, "magnetic_order": "none", "formation_energy_with_spin_orbit_eV_per_atom": -0.568, "band_gap_with_spin_orbit_eV": 0.0, "states_at_fermi_level_with_spin_orbit_per_eV_per_atom": 0.1, "dimensions_of_bonding": 3, "is_polar": false, "nearest_neighbours_Å": {"Zn–Sn": 2.62, "Ca–Zn": 3.36}, "neighbours": {"Ca": "6 Zn at 3.36 Å and 6 Sn at 3.36 Å", "Zn": "3 Sn at 2.62 Å and 6 Ca at 3.36 Å", "Sn": "3 Zn at 2.62 Å and 6 Ca at 3.36 Å"}, "lowest_mixture_of_other_formulas": [{"formula": "Ca3Zn2Sn3", "space_group": "Cmcm", "share_of_atoms": 0.791, "formation_energy_eV_per_atom": -0.589, "structure_is_from": "Alexandria"}, {"formula": "Ca4Zn51", "space_group": "R-3", "share_of_atoms": 0.126, "formation_energy_eV_per_atom": -0.196, "structure_is_from": "the Materials Project"}, {"formula": "Ca3Zn2Sn4", "space_group": "C2/m", "share_of_atoms": 0.083, "formation_energy_eV_per_atom": -0.54, "structure_is_from": "Alexandria"}], "energy_above_that_mixture_meV_per_atom": -31}, "measured": ["Measured on CaZnSn (P63mc): volume 23.86 Å³/atom (diffraction)."], "notes_on_the_results": {"notes": ["The crystal lies 24 meV per atom above another structure of this formula, a measured one (COD 1527393) in space group P6_3mc. That structure has a formation energy of −0.590 eV per atom and 23.6 Å³ per atom, and is listed with 6 atoms in its primitive cell. On its own mesh of k-points, that structure's gap is zero in r²SCAN.", "The relaxed crystal is itself among the listed phases, one from the Materials Project, and the Materials Project or the COD lists a sample in its space group.", "No lower state came from starting with parallel spins.", "It has no gap, as the valence and conduction bands overlap, by at least 0.51 eV.", "With spin–orbit coupling it has no gap, as the valence and conduction bands overlap by at least 0.66 eV. Without it there is none, as they overlap by at least 0.51 eV. The two overlaps come from different k-points, so a change in them needn't all be the coupling's."]}, "run_times": {"relaxation_and_ground_state": ["r²SCAN single point, 5 runs (6 atoms): from 7 s (75 k-points, spin-polarised) to 13 s (726 k-points) on 4 vCPUs (AMD EPYC), summing to 45 s.", "r²SCAN relaxation (6 atoms, 320 k-points, 5 steps): 11 s on 4 vCPUs (AMD EPYC).", "r²SCAN single point with band energies, 3 runs (6 atoms, 405 k-points): from 7 s (bands at 18 k-points) to 13 s (bands at 147 k-points) on 4 vCPUs (AMD EPYC), summing to 29 s.", "r²SCAN single point with band energies (6 atoms, 405 k-points, bands at 412 k-points): 9 s on 16 vCPUs (AMD EPYC).", "r²SCAN single point with density of states (6 atoms, 196 k-points, 1,568-point k-mesh for the density of states): 12 s on 4 vCPUs (AMD EPYC).", "r²SCAN+SOC single point with density of states (6 atoms, 196 k-points, 1,568-point k-mesh for the density of states): 15 s on 16 vCPUs (AMD EPYC).", "r²SCAN+SOC single point with band energies (6 atoms, 196 k-points, bands at 9 k-points): 16 s on 4 vCPUs (AMD EPYC).", "Together these used 14 vCPU-minutes."]}}